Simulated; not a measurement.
{"formula": "K2LiSbI6", "space_group": "R3", "property": "relaxed structure and formation energy", "method": {"name": "r²SCAN+rVV10", "program": "our DFT code"}, "notes": ["The values with spin–orbit coupling rest on a further run, with no atom moved. All the others leave it out. In our tests on six compounds, our DFT code and VASP differed by 0.01 eV per atom on average in the coupling's effect on the formation energy.", "The hull is built from a list of measured and predicted phases of these elements, in the same method. Most of those were relaxed by a learned potential and then loosely by DFT, which in a few left the potential's cell as it was.", "A label such as K1 counts that element's sites, in the structure's order.", "The formation energy is relative to bcc K, bcc Li, rhombohedral Sb and solid I₂.", "The gap of a halide in r²SCAN+rVV10 is typically 25 to 35% too narrow, by our tests.", "With spin–orbit coupling a gap in r²SCAN+rVV10 is usually too narrow, so it needn't be nearer the real one than the gap without."], "caution": "Some of these results are doubtful; see the notes after them.", "structure": {"cell": {"a": 8.283, "c": 19.975}, "sites": [["K", "3a", 0, 0, 0], ["K", "3a", 0, 0, 0.4915], ["Li", "3a", 0, 0, 0.2664], ["Sb", "3a", 0, 0, 0.7728], ["I", "9b", 0.0048, 0.5937, 0.5277], ["I", "9b", 0.0794, 0.3312, 0.3565]], "relaxed_in": "r²SCAN+rVV10", "before_relaxation": {"source": "a calculated one from the Alexandria database", "space_group": "R3", "cell": {"a": 8.401, "c": 23.193}, "sites": [["K", "3a", 0, 0, 0], ["K", "3a", 0, 0, 0.4982], ["Li", "3a", 0, 0, 0.2131], ["Sb", "3a", 0, 0, 0.7989], ["I", "9b", 0.0148, 0.6183, 0.5543], ["I", "9b", 0.0706, 0.3516, 0.3958]]}}, "values": {"formation_energy_eV_per_atom": -1.067, "energy_above_hull_meV_per_atom": 41, "cohesive_energy_eV_per_atom": 2.56, "band_gap_eV": 2.38, "gap_is_direct": false, "least_direct_gap_eV": 2.65, "density_g_per_cm3": 4.06, "volume_Å3_per_atom": 39.56, "magnetic_order": "none", "formation_energy_with_spin_orbit_eV_per_atom": -1.051, "band_gap_with_spin_orbit_eV": 2.2, "least_direct_gap_with_spin_orbit_eV": 2.36, "dimensions_of_bonding": 3, "is_polar": true, "nearest_neighbours_Å": {"Li–I": 2.92, "Sb–I": 3.01, "K–I": 3.46}, "neighbours": {"K1": "6 I (3 at 3.46 and 3 at 3.72 Å)", "K2": "6 I (3 at 3.46 and 3 at 3.66 Å)", "Li": "6 I (3 at 2.92 and 3 at 3.07 Å) [LiI₆ octahedron, angles 86 to 98°]", "Sb": "6 I (3 at 3.01 and 3 at 3.04 Å) [SbI₆ octahedron]", "I1": "1 Li at 2.92 Å, 1 Sb at 3.04 Å and 2 K at 3.46 and 3.72 Å", "I2": "1 Sb at 3.01 Å, 1 Li at 3.07 Å and 2 K at 3.46 and 3.66 Å"}, "lowest_mixture_of_other_formulas": [{"formula": "K3Sb2I9", "space_group": "P2_1/c", "share_of_atoms": 0.7, "formation_energy_eV_per_atom": -0.95, "structure_is_by_analogy": true}, {"formula": "LiI", "space_group": "Fm-3m", "share_of_atoms": 0.15, "formation_energy_eV_per_atom": -1.365, "structure_is_from": "the Materials Project"}, {"formula": "K2LiI3", "space_group": "Pnma", "share_of_atoms": 0.15, "formation_energy_eV_per_atom": -1.585, "structure_is_from": "Alexandria"}], "energy_above_that_mixture_meV_per_atom": 41}, "notes_on_the_results": {"notes": ["DFT reaches this structure both by itself and after a learned potential has taken the relaxation's first steps. No distortion of lower symmetry was looked for, except any that an order of spins or orbitals brings, so the crystal may be unstable against one.", "The crystal's relaxation moved far from the starting structure.", "Through its 6 I, Li shares corners with 6 Sb. Through its 6 I, Sb shares corners with 6 Li. That count leaves out K.", "Another structure of this formula, one from the Materials Project in space group Fm-3m, lies 47 meV per atom above the crystal.", "No moments survive from a start with parallel spins.", "The band gap is indirect, from the zone-boundary point k = (0, 0.5, 1) to the zone-boundary point k = (0.5, 0, 0.5). The least direct gap lies at the zone-boundary point k = (0.5, 0, 0.5). Here k is in the reciprocal axes of the conventional cell."], "on_the_method": {"known_error": "On compounds with a large volume per atom in our tests, it missed measured formation enthalpies by 0.06 eV per atom and volumes by 1.7% on average. Its competing phases and elements may have used any of our builds. Put on one zero, their energies agreed within 0.13 meV per atom in nine of ten, but about one magnetic run in fifty ended in another state."}}, "run_times": {"relaxation_and_ground_state": ["The learned potential PET-MAD, first guess at the structure, which DFT may not use (10 atoms): 13 s on 4 vCPUs (AMD EPYC).", "Our DFT code, r²SCAN+rVV10 single point, 3 runs (10 atoms): from 14 s (16 k-points) to 24 s (25 k-points, spin-polarised) on 4 vCPUs (Intel Xeon), summing to 61 s.", "Our DFT code, r²SCAN+rVV10 relaxation, 2 runs (10 atoms): 8 s (3×3×3 k-mesh, 11 steps) and 11 s (98 k-points, 2 steps) on 16 vCPUs.", "Our DFT code, r²SCAN+rVV10 relaxation, 2 runs (10 atoms, 16 k-points): 15 s (2 steps) and 36 s (13 steps) on 4 vCPUs (Intel Xeon).", "Our DFT code, r²SCAN+rVV10 single point with band energies, 2 runs (10 atoms, 3×3×3 k-mesh, bands at 45 k-points): 6 to 13 s each on 16 vCPUs.", "Our DFT code, r²SCAN+rVV10 single point with band energies (10 atoms, 3×3×3 k-mesh, bands at 30 k-points): 32 s on 4 vCPUs (Intel Xeon).", "Our DFT code, r²SCAN+rVV10+SOC single point with band energies, 2 runs (10 atoms, 16 k-points): 11 s (bands at 9 k-points) and 25 s (with a search for the band edges over many further k-points) on 16 vCPUs (Intel Xeon).", "Together these used 30 vCPU-minutes."]}}